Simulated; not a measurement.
{"material": "amorphous SiO₂/largely crystalline HfO₂ with an oxide layer of 50% Ac and 50% Zr", "family": "dipole layers between amorphous silica and largely crystalline hafnia", "design": {"dopant": "Zr", "codopant": "Ac", "share": 50}, "added_cations_1e14_per_cm2": {"Ac": 3.63, "Zr": 3.63}, "method": "Learned potentials made this structure. NEP89 quenched the two films, and PET-MAD relaxed them, and then, with every mass set to 25 u, melted the middle of the stack at 5000 K, held it at 3200 K for 4.5 ps, cooled it to 1400 K in 9 ps and then to 100 K, and relaxed it. r²SCAN at 500 eV (PAW, Γ point, dipole correction) then relaxed it for up to 12 steps, towards 0.12 eV/Å. Atoms tagged 0 stayed where the potentials put them, and those tagged 2 moved as one body. The undoped stacks' and crystalline oxides' values were calculated beforehand in the DFT code, with the same PAW files. A threshold shift is the vacuum step of a blank, which is the same stack with a layer of HfO₂, less this stack's.", "check_against_measurements": "This method missed its check: for six elements, differences between mean shifts were 0.32 V off, where 0.25 was allowed and predicting no change gives 0.44. That supports a large change's direction, and not its size. The other quantities are unchecked. No measured shift was compared for Ac. No measured shift was compared for Zr.", "limits": "There is no silicon channel, gate metal or fixed charge, and the layer was put at the interface by hand. The potentials have no explicit long-range electrostatics. PET-MAD's energies favour large dipoles more than r²SCAN's do, so it probably exaggerates differences between layers. The slab's free faces can set its gap. The melt's height is fixed by an assumed volume for each oxide, which the added thickness mostly repeats.", "note": "This is one small glass. Its step scatters from glass to glass by 0.6 to 1.2 V, depending on the layer, so only the mean of many is a prediction. A state's shares are as the DFT code divides it among the atoms, and another division would give other shares.", "zero_of_the_shifts": "The blank only adds HfO₂ to HfO₂, which should shift nothing, yet its vacuum step lies 0.26 ± 0.05 V from that of the stack with no layer, for an unknown cause. So the zero of these shifts is unsure by about that much, and those from the blank were mostly more negative than the measured ones.", "threshold_shift_of_all_cells_V": {"mean": -0.488, "standard_error": 0.071, "cells": 126, "mean_from_the_stack_with_no_layer": -0.225}, "r2SCAN": {"vacuum_step_hafnia_less_silica_eV": -0.755, "slab_gap_eV": 4.124, "highest_filled_state_shares": {"O": 0.95, "Si": 0.02, "Hf": 0.0, "Ac": 0.02, "Zr": 0.01}, "lowest_empty_state_shares": {"O": 0.41, "Si": 0.0, "Hf": 0.53, "Ac": 0.01, "Zr": 0.05}, "threshold_shift_V": -0.161, "largest_force_left_eV_per_angstrom": 0.671, "dopants": {"Ac": {"effective_coordination_number": 5.18, "oxygen_bond_angstrom": 2.52, "share_of_its_oxygens_on_Si": 0.65, "share_of_its_oxygens_on_Hf": 0.3}, "Zr": {"effective_coordination_number": 4.44, "oxygen_bond_angstrom": 2.049, "share_of_its_oxygens_on_Si": 0.53, "share_of_its_oxygens_on_Hf": 0.42}}, "Si_O_Si_bridges": 38, "oxygens_on_one_Si": 19, "O_O_bonds": 0}, "structure_from_the_learned_potentials": {"cell_angstrom": [10.5, 10.5, 30.0], "elements": "O O O O O O O O O O Si O O Si O Si O Si Si Si O O Si O Si Si O O O O O O O O O Si Si Si Si O O O O Si Si Si Si O O O O O O Si O Si Si Si O Si Si O O O Si O O O O O O O O O Hf O O Hf O O O O Hf Hf O Hf Hf O O O O O O O Hf Hf Hf O O O Hf O O O O Hf O O O O O Hf Hf O O O O Hf O O O Hf Hf O O Hf Hf O O O Hf O Hf O O Hf Hf O Hf O Hf O O O Ac O O Zr Zr Zr Ac O O O O O O Zr Ac O O O O O O Ac", "tags": "1111110101100110011011001100011111101000000011001010110101000101010000002122121222221111211211111221122111122212122222112121221122222111112122111111111111111111111111", "positions_angstrom": [[0.645, 6.199, 13.541], [7.165, 4.36, 10.599], [8.805, 1.22, 11.204], [9.284, 5.715, 11.504], [0.862, 2.928, 16.022], [4.807, 7.205, 13.966], [4.453, 9.65, 7.022], [8.709, 8.965, 10.934], [8.537, 1.467, 6.573], [0.491, 7.72, 11.394], [7.009, 4.07, 12.267], [7.376, 3.233, 5.26], [0.946, 4.693, 7.262], [2.379, 2.485, 12.561], [5.858, 0.333, 10.904], [6.876, 3.673, 9.184], [5.668, 2.308, 6.785], [8.1, 8.921, 12.464], [2.246, 4.19, 10.103], [7.638, 4.477, 6.301], [0.943, 5.052, 10.482], [7.252, 2.038, 9.389], [7.037, 1.801, 6.046], [3.736, 7.984, 9.081], [3.91, 0.415, 16.182], [8.99, 1.854, 9.797], [4.227, 7.091, 6.674], [0.634, 2.072, 6.854], [2.06, 8.692, 7.156], [0.486, 10.22, 11.438], [5.804, 3.038, 12.433], [3.305, 5.344, 9.543], [1.485, 7.779, 18.774], [4.93, 1.702, 16.041], [9.452, 3.399, 9.859], [10.15, 5.696, 7.286], [10.32, 9.023, 10.59], [1.544, 3.213, 7.592], [5.978, 0.838, 9.433], [6.539, 0.26, 5.669], [0.088, 8.867, 8.988], [5.784, 6.479, 8.651], [7.687, 3.846, 7.799], [4.573, 2.698, 7.911], [5.705, 6.892, 12.62], [4.417, 6.578, 9.647], [0.469, 8.68, 7.406], [9.09, 5.178, 6.161], [4.849, 6.728, 11.214], [5.279, 3.87, 8.826], [6.624, 8.234, 12.456], [10.352, 9.984, 6.63], [2.924, 3.392, 11.298], [1.184, 7.807, 17.123], [9.738, 0.863, 8.76], [10.147, 6.765, 12.452], [5.798, 6.813, 7.044], [9.868, 4.971, 10.174], [4.536, 1.378, 8.867], [9.944, 0.983, 7.16], [3.575, 8.362, 7.492], [6.618, 5.556, 12.844], [6.461, 5.6, 6.215], [2.918, 3.238, 13.868], [6.073, 9.755, 6.885], [2.992, 0.973, 12.419], [9.519, 5.755, 8.779], [6.605, 8.215, 6.733], [3.15, 3.108, 7.251], [6.627, 10.364, 8.301], [1.504, 2.949, 9.179], [10.481, 7.232, 6.889], [4.666, 1.247, 22.922], [2.848, 0.798, 17.384], [1.164, 7.968, 24.312], [1.161, 9.222, 22.729], [8.323, 7.638, 18.809], [6.413, 5.383, 23.211], [1.168, 5.156, 19.095], [1.166, 6.496, 22.924], [6.412, 4.008, 24.682], [8.16, 9.224, 22.729], [9.913, 5.385, 23.212], [4.666, 2.716, 24.313], [4.646, 7.237, 18.898], [1.136, 3.706, 20.59], [9.898, 1.153, 19.358], [9.972, 5.132, 21.072], [8.163, 6.499, 22.922], [7.974, 10.183, 19.008], [4.789, 2.275, 18.938], [1.167, 3.97, 22.732], [6.286, 5.085, 20.745], [6.469, 10.282, 21.122], [2.92, 6.285, 19.426], [1.23, 8.993, 20.641], [2.878, 1.057, 19.439], [2.915, 1.568, 24.739], [2.913, 4.009, 24.69], [9.823, 10.363, 21.025], [8.118, 3.731, 20.583], [9.909, 1.57, 24.739], [2.916, 6.82, 24.74], [1.138, 2.292, 19.047], [2.954, 5.127, 21.097], [6.625, 6.378, 18.849], [9.76, 0.682, 17.33], [6.413, 9.26, 24.687], [8.164, 1.252, 22.913], [4.664, 6.498, 22.92], [2.903, 10.325, 21.091], [9.911, 0.134, 23.212], [4.65, 3.705, 20.593], [6.412, 6.817, 24.739], [9.914, 6.82, 24.738], [4.67, 9.223, 22.727], [4.661, 3.971, 22.731], [2.913, 0.134, 23.212], [2.942, 7.796, 20.834], [0.71, 9.142, 16.362], [1.163, 1.246, 22.929], [4.736, 8.818, 20.594], [4.665, 7.968, 24.311], [6.497, 7.774, 20.568], [2.914, 9.261, 24.681], [8.164, 2.718, 24.308], [6.404, 1.073, 19.568], [9.888, 2.638, 20.825], [8.164, 3.976, 22.726], [6.418, 1.567, 24.736], [8.163, 7.968, 24.313], [9.912, 4.011, 24.683], [6.416, 0.131, 23.211], [2.927, 2.571, 20.825], [6.354, 2.534, 20.968], [9.967, 6.306, 19.287], [8.193, 8.917, 20.592], [8.372, 5.136, 19.118], [1.164, 2.719, 24.316], [4.707, 10.265, 19.227], [2.914, 5.381, 23.216], [9.909, 9.261, 24.684], [10.02, 7.819, 20.664], [6.356, 4.614, 17.744], [8.65, 9.008, 16.83], [4.18, 5.185, 16.054], [6.464, 7.3, 16.883], [0.938, 1.048, 16.259], [9.497, 1.646, 12.987], [4.686, 7.33, 16.021], [1.822, 4.833, 15.132], [0.018, 0.538, 14.431], [9.133, 7.851, 13.225], [0.73, 2.486, 12.541], [4.628, 9.443, 16.125], [1.141, 10.346, 19.22], [3.911, 4.592, 18.817], [4.847, 3.665, 17.198], [1.614, 9.557, 13.368], [8.301, 3.332, 12.983], [8.066, 2.234, 19.136], [8.008, 10.329, 13.284], [2.535, 7.19, 16.46], [10.328, 6.87, 17.161], [2.764, 0.359, 15.012], [5.35, 0.96, 13.076]]}, "structure_after_r2SCAN": {"cell_angstrom": [10.5, 10.5, 30.0], "elements": "O O O O O O O O O O Si O O Si O Si O Si Si Si O O Si O Si Si O O O O O O O O O Si Si Si Si O O O O Si Si Si Si O O O O O O Si O Si Si Si O Si Si O O O Si O O O O O O O O O Hf O O Hf O O O O Hf Hf O Hf Hf O O O O O O O Hf Hf Hf O O O Hf O O O O Hf O O O O O Hf Hf O O O O Hf O O O Hf Hf O O Hf Hf O O O Hf O Hf O O Hf Hf O Hf O Hf O O O Ac O O Zr Zr Zr Ac O O O O O O Zr Ac O O O O O O Ac", "tags": "1111110101100110011011001100011111101000000011001010110101000101010000002122121222221111211211111221122111122212122222112121221122222111112122111111111111111111111111", "positions_angstrom": [[0.687, 6.189, 13.407], [7.229, 4.356, 10.568], [8.782, 1.227, 11.235], [9.256, 5.644, 11.483], [0.22, 2.384, 15.243], [4.616, 6.962, 13.726], [4.453, 9.65, 7.022], [8.594, 8.92, 10.894], [8.537, 1.467, 6.573], [0.351, 7.701, 11.308], [7.08, 4.035, 12.255], [7.376, 3.233, 5.26], [0.946, 4.693, 7.262], [2.425, 2.277, 12.37], [5.916, 0.208, 10.844], [6.876, 3.673, 9.184], [5.668, 2.308, 6.785], [8.029, 8.862, 12.427], [2.236, 4.198, 10.103], [7.638, 4.477, 6.301], [0.932, 5.063, 10.453], [7.246, 2.033, 9.382], [7.037, 1.801, 6.046], [3.736, 7.984, 9.081], [4.117, -0.234, 15.767], [8.985, 1.832, 9.821], [4.227, 7.091, 6.674], [0.634, 2.072, 6.854], [2.06, 8.692, 7.156], [0.392, 10.236, 11.297], [5.783, 3.131, 12.369], [3.274, 5.342, 9.478], [1.069, 7.252, 18.196], [5.228, 1.002, 15.791], [9.48, 3.365, 9.815], [10.15, 5.696, 7.286], [10.194, 9.029, 10.539], [1.544, 3.213, 7.592], [5.978, 0.838, 9.433], [6.539, 0.26, 5.669], [0.088, 8.867, 8.988], [5.784, 6.479, 8.651], [7.687, 3.846, 7.799], [4.573, 2.698, 7.911], [5.699, 6.787, 12.536], [4.405, 6.548, 9.597], [0.469, 8.68, 7.406], [9.09, 5.178, 6.161], [4.873, 6.663, 11.128], [5.279, 3.87, 8.826], [6.544, 8.202, 12.496], [10.352, 9.984, 6.63], [2.916, 3.487, 11.352], [1.01, 7.304, 16.518], [9.738, 0.863, 8.76], [10.09, 6.718, 12.399], [5.798, 6.813, 7.044], [9.854, 4.929, 10.154], [4.536, 1.378, 8.867], [9.944, 0.983, 7.16], [3.575, 8.362, 7.492], [6.732, 5.561, 12.797], [6.461, 5.6, 6.215], [3.01, 2.641, 13.835], [6.073, 9.755, 6.885], [2.991, 0.848, 11.904], [9.519, 5.755, 8.779], [6.605, 8.215, 6.733], [3.15, 3.108, 7.251], [6.627, 10.364, 8.301], [1.504, 2.949, 9.179], [10.481, 7.232, 6.889], [4.49, 0.724, 22.18], [2.804, 0.397, 16.599], [0.988, 7.445, 23.57], [0.985, 8.699, 21.987], [8.221, 7.142, 18.161], [6.237, 4.86, 22.469], [0.95, 4.626, 18.316], [0.99, 5.973, 22.182], [6.236, 3.485, 23.94], [7.984, 8.701, 21.987], [9.738, 4.862, 22.47], [4.49, 2.193, 23.571], [4.531, 6.53, 18.042], [0.972, 3.205, 19.812], [9.662, 0.625, 18.654], [9.833, 4.63, 20.352], [7.987, 5.976, 22.18], [7.788, 9.694, 18.31], [4.555, 1.751, 18.314], [0.991, 3.447, 21.99], [6.127, 4.588, 20.091], [6.289, 9.79, 20.392], [2.706, 5.772, 18.56], [1.041, 8.502, 19.906], [2.718, 0.568, 18.729], [2.74, 1.046, 23.997], [2.737, 3.486, 23.948], [9.661, 9.857, 20.286], [7.931, 3.206, 19.842], [9.733, 1.047, 23.997], [2.74, 6.297, 23.998], [0.952, 1.77, 18.208], [2.767, 4.643, 20.326], [6.542, 5.83, 18.205], [9.521, 0.103, 16.654], [6.237, 8.737, 23.945], [7.988, 0.728, 22.171], [4.488, 5.975, 22.178], [2.714, 9.818, 20.375], [9.735, -0.389, 22.47], [4.446, 3.226, 19.858], [6.236, 6.294, 23.996], [9.738, 6.296, 23.996], [4.494, 8.7, 21.985], [4.485, 3.448, 21.989], [2.737, -0.389, 22.47], [2.799, 7.305, 19.966], [0.861, 8.684, 15.748], [0.987, 0.723, 22.187], [4.557, 8.335, 19.908], [4.489, 7.445, 23.569], [6.289, 7.283, 19.812], [2.738, 8.738, 23.938], [7.988, 2.195, 23.566], [6.221, 0.57, 18.828], [9.733, 2.135, 20.069], [7.988, 3.453, 21.984], [6.242, 1.044, 23.994], [7.987, 7.445, 23.571], [9.736, 3.488, 23.941], [6.24, -0.392, 22.469], [2.708, 2.058, 20.115], [6.183, 2.03, 20.216], [9.812, 5.85, 18.653], [8.014, 8.41, 19.864], [8.247, 4.621, 18.417], [0.988, 2.196, 23.574], [4.501, 9.774, 18.555], [2.739, 4.858, 22.474], [9.733, 8.738, 23.942], [9.825, 7.321, 20.092], [6.132, 3.972, 17.309], [8.486, 8.372, 15.979], [4.059, 4.661, 15.493], [6.509, 6.615, 16.24], [0.753, 0.591, 15.864], [9.654, 1.519, 12.987], [4.599, 6.733, 15.75], [1.508, 4.335, 14.771], [0.347, 0.079, 13.959], [9.024, 7.733, 13.197], [0.788, 2.485, 12.418], [4.643, 8.774, 16.118], [1.001, 9.852, 18.457], [3.572, 3.965, 18.081], [4.683, 3.097, 16.54], [1.993, 9.211, 12.787], [8.352, 3.254, 12.946], [7.896, 1.729, 18.408], [8.066, 10.206, 13.326], [2.378, 6.457, 16.295], [10.136, 6.427, 16.38], [3.626, -0.385, 14.219], [5.394, 0.955, 13.006]]}, "run_times": ["melt and quench of 2 cells with the learned potential PET-MAD, 64 runs (166 atoms): 3,029 to 5,940 s each on 4 vCPUs (AMD EPYC, Intel Xeon).", "r²SCAN relaxation, 128 runs (166 atoms): 300 to 3,095 s each on 16 vCPUs (AMD EPYC, Intel Xeon).", "HSE06 single point, 4 runs (166 atoms): 790 to 1,558 s each on 16 vCPUs (AMD EPYC, Intel Xeon)."]}